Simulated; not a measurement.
{"formula": "CaZn2GaSi", "space_group": "I-4m2", "property": "relaxed structure and formation energy", "method": {"name": "r²SCAN", "program": "dft", "known_error": "On alloys and other crystals with few anions or none in our tests, it missed measured formation enthalpies by 0.05 eV per atom and volumes by 1.5% on average. Its competing phases and elements may have used any of our builds. Put on one zero, their energies agreed within 0.13 meV per atom in nine of ten, but about one magnetic run in fifty ended in another state."}, "notes": ["A learned potential took the relaxation's first steps, and DFT finished it. No distortion of lower symmetry was looked for, except any that an order of spins or orbitals brings, so the crystal may be unstable against one.", "The hull is built from a list of measured and predicted phases of these elements, in the same method. Most of those were relaxed by a learned potential and then loosely by DFT, which in a few left the potential's cell as it was.", "The states at the Fermi level are averaged over about 0.1 eV.", "Our list of phases has no other structure of this formula, so none was compared."], "structure": {"cell": {"a": 4.052, "c": 11.094}, "sites": [["Ca", "2a", 0, 0, 0], ["Zn", "4e", 0, 0, 0.3903], ["Ga", "2c", 0, 0.5, 0.25], ["Si", "2d", 0, 0.5, 0.75]], "relaxed_in": "r²SCAN", "before_relaxation": {"source": "a calculated one from the Open Quantum Materials Database", "space_group": "I-4m2", "cell": {"a": 4.085, "c": 11.24}, "sites": [["Ca", "2a", 0, 0, 0], ["Zn", "4e", 0, 0, 0.3907], ["Ga", "2c", 0, 0.5, 0.25], ["Si", "2d", 0, 0.5, 0.75]]}}, "values": {"formation_energy_eV_per_atom": -0.298, "energy_above_hull_meV_per_atom": 89, "cohesive_energy_eV_per_atom": 2.8, "band_gap_eV": 0.0, "states_at_fermi_level_per_eV_per_atom": 0.21, "unenhanced_sommerfeld_coefficient_mJ_per_K2_per_mol_of_atoms": 0.48, "density_g_per_cm3": 4.9, "volume_Å3_per_atom": 18.22, "magnetic_order": "none", "dimensions_of_bonding": 3, "is_polar": false, "nearest_neighbours_Å": {"Zn–Zn": 2.43, "Zn–Ga": 2.55, "Zn–Si": 2.55, "Ca–Zn": 3.11}, "neighbours": {"Ca": "8 Zn at 3.11 Å, 4 Ga at 3.43 Å and 4 Si at 3.43 Å", "Zn": "1 Zn at 2.43 Å, 2 Ga at 2.55 Å, 2 Si at 2.55 Å and 4 Ca at 3.11 Å", "Ga": "4 Zn at 2.55 Å, 4 Si at 2.87 Å and 4 Ca at 3.43 Å [distorted cuboctahedron]", "Si": "4 Zn at 2.55 Å, 4 Ga at 2.87 Å and 4 Ca at 3.43 Å [distorted cuboctahedron]"}, "lowest_mixture_of_other_formulas": [{"formula": "Ca2Zn5Si3", "space_group": "P4mm", "share_of_atoms": 0.667, "formation_energy_eV_per_atom": -0.361, "structure_is_by_analogy": true}, {"formula": "CaZnGa3", "space_group": "I-4m2", "share_of_atoms": 0.333, "formation_energy_eV_per_atom": -0.438, "structure_is_from": "Alexandria"}], "energy_above_that_mixture_meV_per_atom": 89}, "notes_on_the_results": {"notes": ["The formation energy is relative to fcc Ca, hcp Zn, α-Ga and diamond Si.", "No lower state came from starting with parallel spins."]}, "run_times": {"relaxation_and_ground_state": ["The learned potential PET-MAD, first guess at the structure, which DFT may not use (5 atoms): 9 s on 4 vCPUs (Intel Xeon).", "r²SCAN single point, 5 runs (5 atoms): from 5 s (400 k-points, light settings) to 17 s (972 k-points) on 4 vCPUs (Intel Xeon), summing to 65 s.", "r²SCAN relaxation, 2 runs (5 atoms): 17 s (400 k-points, 6 steps) and 21 s (972 k-points, 5 steps) on 4 vCPUs (Intel Xeon).", "r²SCAN single point with band energies (5 atoms, 512 k-points, bands at 210 k-points): 20 s on 4 vCPUs (Intel Xeon).", "Together these used 8.8 vCPU-minutes."]}}